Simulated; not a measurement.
{"formula": "Zr3FeZn", "space_group": "Fmmm", "property": "relaxed structure and formation energy", "method": {"name": "r²SCAN", "program": "dft", "known_error": "On magnetic metals in our tests, it missed measured formation enthalpies by 0.08 eV per atom and volumes by 2% on average. Its competing phases and elements may have used any of our builds. Put on one zero, their energies agreed within 0.13 meV per atom in nine of ten, but about one magnetic run in fifty ended in another state."}, "notes": ["A learned potential took the relaxation's first steps, and DFT finished it. No distortion of lower symmetry was looked for, except any that an order of spins or orbitals brings, so the crystal may be unstable against one.", "The hull is built from a list of measured and predicted phases of these elements, in the same method. Most of those were relaxed by a learned potential and then loosely by DFT, which in a few left the potential's cell as it was.", "In our tests the cohesive energies of 22 transition metals missed by 0.4 eV per atom on average, and a compound carries its elements' errors in proportion.", "The states at the Fermi level are averaged over about 0.1 eV.", "A label such as Zr1 counts that element's sites, in the structure's order.", "The formation energy is relative to ω-Zr (lower in r²SCAN than its usual form), ferromagnetic bcc Fe and hcp Zn.", "Our list of phases has no other structure of this formula, so none was compared.", "r²SCAN puts the magnetic metals Cr, Fe and Co too low in energy beside many of their compounds, so one that has been made can seem unstable, most of all where that element is among its competing phases. In our tests, the formation energies of CoSb, Co₂P, Zr₂Co, HfCo₂, FeGe, FeSi and Cr₃Si lay about 0.1 to 0.2 eV per atom above measured ones, but those of Pt's alloys with Cr or Fe (CrPt₃, FePt, FePt₃ and Fe₃Pt) lay about as far below.", "r²SCAN can give a metal moments that are too large, or that the real one lacks, and can choose the wrong order."], "structure": {"cell": {"a": 5.854, "b": 8.857, "c": 14.843}, "sites": [["Zr", "8i", 0, 0, 0.1969], ["Zr", "16m", 0, 0.181, 0.3909], ["Fe", "8f", 0.25, 0.25, 0.25], ["Zn", "8g", 0.1985, 0, 0]], "relaxed_in": "r²SCAN", "before_relaxation": {"source": "a calculated one from the Alexandria database", "space_group": "Fmmm", "cell": {"a": 5.75, "b": 8.997, "c": 14.934}, "sites": [["Zr", "8i", 0, 0, 0.194], ["Zr", "16m", 0, 0.1763, 0.3861], ["Fe", "8f", 0.25, 0.25, 0.25], ["Zn", "8g", 0.2057, 0, 0]]}}, "values": {"formation_energy_eV_per_atom": -0.057, "energy_above_hull_meV_per_atom": 132, "cohesive_energy_eV_per_atom": 4.7, "band_gap_eV": 0.0, "states_at_fermi_level_per_eV_per_atom": 0.82, "unenhanced_sommerfeld_coefficient_mJ_per_K2_per_mol_of_atoms": 1.92, "density_g_per_cm3": 6.82, "volume_Å3_per_atom": 19.24, "magnetic_order": "antiferromagnetic", "kind_of_order_is_decided_in_this_method": true, "net_moment_μB_per_formula_unit": 0.0, "dimensions_of_bonding": 3, "is_polar": false, "nearest_neighbours_Å": {"Zn–Zn": 2.32, "Zr–Fe": 2.62}, "neighbours": {"Zr1": "4 Fe at 2.77 Å, 10 Zr at 3.11 to 3.58 Å and 2 Zn at 3.15 Å", "Zr2": "2 Fe at 2.62 Å, 2 Zn at 2.88 Å and 8 Zr at 3.11 to 3.58 Å [2 more Zn at 3.46 Å]", "Fe": "8 Zr (4 at 2.62 and 4 at 2.77 Å) and 2 Fe at 2.93 Å", "Zn": "1 Zn at 2.32 Å and 6 Zr (4 at 2.88 and 2 at 3.15 Å)"}, "lowest_mixture_of_other_formulas": [{"formula": "ZrZn", "space_group": "Pm-3m", "share_of_atoms": 0.4, "formation_energy_eV_per_atom": -0.322, "structure_is_from": "the Materials Project"}, {"formula": "ZrFe2", "space_group": "Fd-3m", "share_of_atoms": 0.3, "formation_energy_eV_per_atom": -0.199, "structure_is_from": "the Materials Project"}, {"formula": "Zr", "share_of_atoms": 0.3}], "energy_above_that_mixture_meV_per_atom": 132}, "run_times": {"relaxation_and_ground_state": ["The learned potential PET-OMat, first guess at the structure, which DFT may not use (10 atoms): 7 s on 4 vCPUs (AMD EPYC).", "r²SCAN single point, 4 runs (10 atoms): from 13 s (240 k-points, light settings) to 42 s (240 k-points, spin-polarised, light settings) on 4 vCPUs (AMD EPYC), summing to 1.9 min.", "r²SCAN single point, 20 runs: from 11 s (10 atoms, 245 k-points, spin-polarised, light settings) to 2.2 min (40 atoms, 192 k-points, spin-polarised) on 16 vCPUs (AMD EPYC), summing to 12 min.", "r²SCAN relaxation, 5 runs: from 40 s (10 atoms, 245 k-points, 7 steps) to 2.7 min (40 atoms, 80 k-points, spin-polarised, 5 steps) on 16 vCPUs, summing to 7.6 min.", "r²SCAN single point (10 atoms, 240 k-points, spin-polarised, light settings): 6.3 min on 4 vCPUs (AMD EPYC).", "r²SCAN single point, 3 runs (10 atoms, spin-polarised, light settings): from 40 s (240 k-points) to 1.7 min (245 k-points) on 16 vCPUs (AMD EPYC), summing to 3.2 min.", "r²SCAN relaxation (20 atoms, 120 k-points, spin-polarised, 9 steps): 14 min on 16 vCPUs (AMD EPYC).", "r²SCAN single point with band energies (40 atoms, 192 k-points, bands at 84 k-points, spin-polarised): 3.0 min on 16 vCPUs (AMD EPYC).", "Together these used 11 vCPU-hours."]}}